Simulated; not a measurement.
{"formula": "LaAg2Al10", "space_group": "Fmmm", "property": "relaxed structure and formation energy", "method": {"name": "r²SCAN", "program": "dft", "known_error": "On alloys and other crystals with few anions or none in our tests, it missed measured formation enthalpies by 0.05 eV per atom and volumes by 1.5% on average. Its competing phases and elements may have used any of our builds. Put on one zero, their energies agreed within 0.13 meV per atom in nine of ten, but about one magnetic run in fifty ended in another state."}, "notes": ["A learned potential took the relaxation's first steps, and DFT finished it. No distortion of lower symmetry was looked for, except any that an order of spins or orbitals brings, so the crystal may be unstable against one.", "The hull is built from a list of measured and predicted phases of these elements, in the same method. Most of those were relaxed by a learned potential and then loosely by DFT, which in a few left the potential's cell as it was.", "In our tests the cohesive energies of 22 transition metals missed by 0.4 eV per atom on average, and a compound carries its elements' errors in proportion.", "The states at the Fermi level are averaged over about 0.1 eV.", "A label such as Al1 counts that element's sites, in the structure's order.", "The formation energy is relative to double hcp La, fcc Ag and fcc Al.", "Our list of phases has no other structure of this formula, so none was compared."], "structure": {"cell": {"a": 5.366, "b": 12.775, "c": 13.59}, "sites": [["La", "4a", 0, 0, 0], ["Ag", "8d", 0.25, 0, 0.25], ["Al", "8e", 0.25, 0.25, 0], ["Al", "16m", 0, 0.112, 0.3873], ["Al", "16m", 0, 0.1802, 0.1767]], "relaxed_in": "r²SCAN", "before_relaxation": {"source": "a calculated one from the Alexandria database", "space_group": "Fmmm", "cell": {"a": 5.453, "b": 12.803, "c": 13.677}, "sites": [["La", "4a", 0, 0, 0], ["Ag", "8d", 0.25, 0, 0.25], ["Al", "8e", 0.25, 0.25, 0], ["Al", "16m", 0, 0.111, 0.3891], ["Al", "16m", 0, 0.1802, 0.1761]]}}, "values": {"formation_energy_eV_per_atom": -0.144, "energy_above_hull_meV_per_atom": 47, "cohesive_energy_eV_per_atom": 3.65, "band_gap_eV": 0.0, "states_at_fermi_level_per_eV_per_atom": 0.35, "unenhanced_sommerfeld_coefficient_mJ_per_K2_per_mol_of_atoms": 0.83, "density_g_per_cm3": 4.45, "volume_Å3_per_atom": 17.92, "magnetic_order": "none", "dimensions_of_bonding": 3, "is_polar": false, "nearest_neighbours_Å": {"Al–Al": 2.67, "Ag–Ag": 2.68, "La–Al": 3.33}, "neighbours": {"La": "16 Al (4 at 3.33, 8 at 3.40 and 4 at 3.46 Å) and 4 Ag at 3.65 Å", "Ag": "2 Ag at 2.68 Å, 8 Al (4 at 2.71 and 4 at 2.84 Å) and 2 La at 3.65 Å [icosahedron]", "Al1": "10 Al (2 at 2.68, 4 at 2.69 and 4 at 2.89 Å) and 2 La at 3.46 Å [icosahedron]", "Al2": "8 Al at 2.69 to 3.06 Å, 2 Ag at 2.71 Å and 2 La at 3.40 Å [distorted icosahedron]", "Al3": "11 Al at 2.67 to 3.34 Å, 2 Ag at 2.84 Å and 1 La at 3.33 Å"}, "lowest_mixture_of_other_formulas": [{"formula": "Al", "share_of_atoms": 0.538}, {"formula": "LaAg2Al3", "space_group": "P6/mmm", "share_of_atoms": 0.462, "formation_energy_eV_per_atom": -0.414, "structure_is_from": "Alexandria"}], "energy_above_that_mixture_meV_per_atom": 47}, "notes_on_the_results": {"notes": ["No moments survive from a start with parallel spins."]}, "run_times": {"relaxation_and_ground_state": ["The learned potential PET-MAD, first guess at the structure, which DFT may not use (13 atoms): 13 s on 4 vCPUs (AMD EPYC).", "r²SCAN single point, 3 runs (13 atoms): from 9 s (45 k-points, spin-polarised) to 17 s (160 k-points, spin-polarised, light settings) on 4 vCPUs (AMD EPYC), summing to 36 s.", "r²SCAN single point (13 atoms, 384 k-points): 9 s on 16 vCPUs (AMD EPYC).", "r²SCAN relaxation, 2 runs (13 atoms): 9 s (160 k-points, 6 steps) and 10 s (384 k-points, 4 steps) on 16 vCPUs (AMD EPYC).", "r²SCAN single point with band energies (13 atoms, 180 k-points, bands at 160 k-points): 11 s on 16 vCPUs (AMD EPYC).", "Together these used 14 vCPU-minutes."]}}